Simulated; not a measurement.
{"formula": "BiCuS", "space_group": "Pnma", "property": "electric field gradients and quadrupole couplings", "method": {"name": "r²SCAN", "program": "dft", "known_error": "In our tests on 74 crystals, 83 quadrupole couplings of various elements lay typically 10% from the measured ones, and within 25% four times in five, though small ones can be far off."}, "notes": ["The gradients are for atoms at rest. Vzz is the tensor's principal value of largest size. A coupling is the size of eQVzz/h, for the isotope's tabulated quadrupole moment Q (Stone, IAEA, INDC(NDS)-0833, 2021, and for Bi arXiv:2503.19488). The gradients are calculated with harder PAW data than usual, which can change the gradients at elements other than Bi by about a tenth.", "Spin–orbit coupling is left out, which can move the gradients at and beside Bi. In our tests it moved some heavy elements' by next to nothing, and Bi's in Bi₂Se₃ by over half.", "The remaining notes are on the crystal's structure and ground state.", "r²SCAN puts Cu's and Ag's filled d levels too high, so such a compound's gap is typically 0.6 to 1.1 eV too narrow, and can close."], "caution": "Some of these results are doubtful; see the notes after them.", "values": {"sites": {"Bi": {"Vzz_1e21_V_per_m2": 74.3, "asymmetry": 0.11, "Vzz_axis": "towards a neighbouring S", "isotope": "209Bi", "quadrupole_coupling_size_MHz": 758, "highest_NQR_line_MHz": 126}, "Cu": {"Vzz_1e21_V_per_m2": 10.8, "asymmetry": 0.13, "isotope": "63Cu", "quadrupole_coupling_size_MHz": 57.4, "highest_NQR_line_MHz": 28.8}, "S": {"Vzz_1e21_V_per_m2": 8.93, "asymmetry": 0.13, "isotope": "33S", "quadrupole_coupling_size_MHz": 15.0, "highest_NQR_line_MHz": 7.52}}}, "structure": {"cell": {"a": 12.046, "b": 4.061, "c": 5.859}, "sites": [["Bi", "4c", 0.0172, 0.25, 0.1885], ["Cu", "4c", 0.2126, 0.25, 0.4924], ["S", "4c", 0.3103, 0.25, 0.1626]], "relaxed_in": "r²SCAN", "starting_structure": "a guess, made by putting other elements into another crystal's structure, and relaxing or resizing it with learned potentials"}, "ground_state": {"method": "r²SCAN", "program": "dft", "energy_above_hull_meV_per_atom": 75, "magnetic_order": "none"}, "notes_on_the_results": {"notes": ["Among the atoms of Bi, Vzz lies along 2 different directions.", "By Löwdin's projections, Bi's p orbital along the axis of Vzz holds 0.74 electrons, and the two across it 1.08 each on average. These counts move charge from anions to cations, so they compare only between sites with like neighbours, and to about 0.03 electron. In our tests such counts followed large changes of a gradient, but not always those of about 10%.", "At Cu and S, a coarser mesh of k-points may change the gradient by up to a quarter, or by 0.04 × 10²¹ V/m² where it is small.", "The remaining notes are on the crystal's structure and ground state.", "Spin–orbit coupling takes the ground state's density of states at the Fermi level from 0.03 to 0.08 per eV per atom."]}, "run_times": {"this_property": ["r²SCAN single point with electric field gradients, 2 runs (12 atoms, 800 eV cutoff): 25 s (324 k-points) and 49 s (640 k-points) on 16 vCPUs (AMD EPYC).", "r²SCAN single point (12 atoms, 324 k-points): 15 s on 16 vCPUs (AMD EPYC).", "Together these used 24 vCPU-minutes."]}}